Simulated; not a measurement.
{"formula": "Li6CaBr8", "space_group": "Fm-3m", "property": "effective masses", "method": {"name": "r²SCAN without spin–orbit coupling or phonons, as the bare bands' conductivity masses, averaged over each edge's carriers at 300 K", "program": "The DFT code and BoltzTraP2 26.3.1", "known_error": "In our tests against HSE06 with spin–orbit coupling, r²SCAN's mean masses were 8% off for the electrons of 12 semiconductors and 13% off for the holes of nine, which were mostly too light."}, "notes": ["The distance to the next band is the least at one k-point, among the states within 0.1 eV of the edge.", "Spin–orbit coupling splits a degenerate valence top, and in our tests on nine cubic crystals made the holes' density-of-states mass 1.8 times lighter.", "The remaining notes are on the crystal's structure and ground state.", "The gap of a halide in r²SCAN is typically 25 to 35% too narrow, by our tests."], "structure": {"cell": {"a": 11.141}, "sites": [["Li", "24d", 0, 0.25, 0.25], ["Ca", "4a", 0, 0, 0], ["Br", "8c", 0.25, 0.25, 0.25], ["Br", "24e", 0.2544, 0, 0]], "relaxed_in": "r²SCAN", "starting_structure": "a calculated one from the Alexandria database"}, "values": {"electron_mass_mₑ": 0.37, "electron_density_of_states_mass_mₑ": 0.37, "effective_density_of_conduction_states_at_300_K_per_cm3": 5.5e+18, "conduction_bottom_at": "Γ", "distance_to_the_next_conduction_band_eV": 0.33, "hole_mass_mₑ": 1.8, "hole_density_of_states_mass_mₑ": 5.8, "effective_density_of_valence_states_at_300_K_per_cm3": 3.5e+20, "valence_top_at": "Γ", "distance_to_the_next_valence_band_eV": 0.0}, "ground_state": {"method": "r²SCAN", "program": "dft", "energy_above_hull_meV_per_atom": 23, "magnetic_order": "none"}, "notes_on_the_results": {"notes": ["Three bands meet at the valence top, to within 5 meV."]}, "run_times": {"this_property": ["r²SCAN single point with band energies, 2 runs (15 atoms, 3×3×3 k-mesh): 9 s (bands at 16 k-points) and 9 s (bands at 10 k-points) on 4 vCPUs (Intel Xeon).", "r²SCAN single point with band energies, 4 runs (15 atoms, 3×3×3 k-mesh): from 8 s (bands at 186 k-points) to 42 s (bands at 320 k-points) on 16 vCPUs, summing to 78 s.", "BoltzTraP2, band interpolation and Boltzmann transport (15 atoms, 13 bands, 266 irreducible k-points): 10 s on 4 vCPUs (AMD EPYC).", "Together these used 23 vCPU-minutes."]}}